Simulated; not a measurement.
{"formula": "TlTcHBr6", "space_group": "P1", "property": "band gap", "method": {"name": "HSE06, without phonons or spin–orbit coupling", "program": "dft", "known_error": "In our one test on a magnet of a 4d or 5d metal HSE06's gap was about 2 eV wider than the measured one, and in 44 magnetic insulators of 3d metals it missed by 0.7 eV on average."}, "notes": ["Whether the gap is direct is judged in the zone of the magnetic cell, which is twice as large as the crystal's primitive cell and folds its bands.", "Spin–orbit coupling, which is left out, may change this gap.", "The remaining notes are on the crystal's structure and ground state.", "r²SCAN+rVV10 can choose the wrong magnetic order, or give one to a crystal that really has none."], "caution": "The crystal's structure or ground state is in some doubt; see the notes after the results.", "structure": {"cell": {"a": 6.481, "b": 7.111, "c": 7.404, "alpha": 60.73, "beta": 78.55, "gamma": 63.76}, "sites": [["Tl", "1a", 0, 0, 0], ["Tc", "1a", 0.1886, 0.215, 0.3736], ["H", "1a", 0.6971, 0.1975, 0.3914], ["Br", "1a", 0.4169, 0.8952, 0.6993], ["Br", "1a", 0.4272, 0.4437, 0.2978], ["Br", "1a", 0.4526, 1.002, 0.1754], ["Br", "1a", 0.9077, 0.4376, 0.5564], ["Br", "1a", 0.9424, 0.9735, 0.4783], ["Br", "1a", 0.9561, 0.5153, 0.0457]], "relaxed_in": "r²SCAN+rVV10", "starting_structure": "a calculated one from the Alexandria database"}, "values": {"band_gap_eV": 2.28, "gap_type": "direct", "least_direct_gap_eV": 2.28, "band_gap_with_spin_orbit_eV": null}, "ground_state": {"method": "r²SCAN+rVV10", "program": "dft", "energy_above_hull_meV_per_atom": 52, "band_gap_eV": 1.47, "band_gap_with_spin_orbit_eV": 1.39, "magnetic_order": "antiferromagnetic"}, "notes_on_the_results": {"notes": ["HSE06 with spin–orbit coupling isn't set up here for magnets. The change that the coupling makes in r²SCAN+rVV10 would leave a gap of 2.21 eV, but what it does to this partly filled shell there needn't hold in HSE06.", "The remaining notes are on the crystal's structure and ground state.", "The crystal's relaxation moved far from the starting structure.", "The crystal's strongest bonds, judged by their lengths, formed layers before its relaxation, and now form a three-dimensional network."]}, "run_times": {"this_property": ["HSE06 single point with band energies (18 atoms, 18 k-points, bands at 9 k-points, spin-polarised): 48 s on 32 vCPUs (AMD EPYC)."]}}